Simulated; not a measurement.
{"property": "capture of carriers at a defect's level", "host": "crystalline InGaZnO₄, with Ga and Zn ordered in rows", "formula": "InGaZnO4", "space_group": "P2/m", "defect": "Ag on a site of Ga", "symbol": "Ag_Ga", "level": "(-1/-2)", "series": ["Capture at the levels of Ag_Ga in crystalline InGaZnO₄, with Ga and Zn ordered in rows", "Capture at the (-1/-2) level of Ag_Ga in crystalline InGaZnO₄, with Ga and Zn ordered in rows, alone and with a neighbouring defect", "Capture at the (-1/-2) level of defects on a site of Ga in crystalline InGaZnO₄, with Ga and Zn ordered in rows", "Capture at the (-1/-2) level of Ag on a cation's site, in several hosts"], "method": "Every value is calculated by DFT, and not measured, in our plane-wave PAW DFT code. Each is under its method's name: the screened hybrid HSE06; DD-r²SCAN, which is r²SCAN with a share of 1/ε∞ = 0.247 of unscreened exact exchange; the middle-range hybrid HISS; or plain r²SCAN, whose gap is too narrow. The cell has 168 sites, on r²SCAN's lattice, with one mean-value k-point and smooth cutoffs centred on 510 eV (HSE06 and HISS) and 540 eV (DD-r²SCAN and r²SCAN). Each charge's start came from a search of many sites, shapes and spins in r²SCAN and HSE06. HSE06 relaxed those starts. To find two states that a downhill path joins, one charge's structure is then given the other charge and relaxed. Each method relaxed both states at those spins, and followed each along the line through the minima, with closed shells kept unpolarised. Lower electronic states were searched for at both minima's structures, and not at the other points. The points take a looser SCF tolerance than the default, which moved a test's energy by under 0.2 meV. Where the carrier leaves its orbital on the defect, the difference of the two curves is extended as a straight line. Levels have Kumagai and Oba's correction (Phys. Rev. B 89, 195205), and count from that method's own band edges. The ions beyond the cell are added, as a second vibration that a point charge displaces, to the relaxation energies, Huang–Rhys factors, light, barriers and cross-sections. Cross-sections follow Alkauskas, Yan and Van de Walle (Phys. Rev. B 90, 075202), on each method's anharmonic curves. All take HSE06's electron–phonon coupling with the bands within 26 meV of the edge, uncorrected for the cell's charge, and a point charge's Sommerfeld factor at HSE06's harmonic mean mass. That analysis is by our own code. There is no spin–orbit coupling, dispersion term, vibrational entropy or narrowing of the gap by vibrations.", "lab_check": {"result": "This kind missed most of the marks that were set before it was compared with measurements. Only its levels passed. The figures are HSE06's, mostly for Si, Ge and GaN, and no gate oxide or silicon nitride was checked.", "levels": "Passed in HSE06 and DD-r²SCAN, and missed in the other two. 55 of 57 were found, and missed by 0.13 eV on average (10% of the gap), and by up to 0.67. DD-r²SCAN's missed by 0.13, HISS's by 0.18 and r²SCAN's by 0.28. Differences within a host missed by 0.14 eV, which is 90% of their mean size, though those over 0.2 eV had the right sign in 93% of pairs. The only three in oxides (Ga₂O₃ and ZnO) were all about 0.4 eV too shallow (34 to 71% of their depth). HSE06's gaps of GaN and AlN are 8% too narrow, and the other hybrids' 5 to 16% too wide. Oxides' gaps may be further off.", "relaxation_energies": "Missed. 20 were too large by 0.17 eV on average (53% of the measured mean), as an offset and not a factor, and the other hybrids' were larger still. In GaN about 0.07 eV of that comes from how the measured ones are defined. Changes within a host were good to 28%, and those over 0.1 eV had the right sign in 96% of pairs. Ten phonon energies were 37% too low, largely as they leave out the ions beyond the cell.", "light": "Missed. All 16 energies were too low, by 0.45 eV on average (17%; DD-r²SCAN's missed by 12% and HISS's by 11%) and by up to 1.3 in ZnO, though changes over 0.2 eV within a host all had the right sign. Ten widths in GaN were within 11% on average, but their order was unreliable.", "cross_sections": "Missed badly. 30 of 44 got a value. The 16 that release under three times their relaxation energy were off by a median factor of 10, and by up to 10⁵. The other 14 were off by a median factor of about 6,000, and by up to 10¹⁰ or more, nearly all too low, as were all 7 at attractive centres.", "barriers": "Missed. The cross-sections' own had a value for only 11, which missed by 0.02 eV on average, or as much as their size. Of the 16 classical barriers on the curves, 8 were under 0.1 eV, and the rest were 0.12 to 2.3 eV. So a high barrier or a small cross-section here doesn't show that the real capture is slow."}, "known_error": "A random sample, of 69 levels of 25 defects, was repeated in HSE06 in a cell about twice as large, at one k-point. In gaps over 2 eV the levels moved by 0.3% of the gap on average, the relaxation energies by 1.5% of their mean and the barriers by 5% of theirs. In narrower gaps those were 1.3%, 7% and 27%, the last mostly in a few cases. Cross-sections typically moved under twofold, but at worst by over 10⁵ (in Ge). By the later, fuller set of those repeats, about one in nine distances between the minima, and one in seven Huang–Rhys factors, moved by 10% or more. Searching 26 crossings in all coordinates changed their barriers by about 20% of their mean, and lowered 5 by over 0.1 eV. In a small cell, VASP's HSE06 repeated 172 sums of the two relaxation energies to 0.3% of their mean in the wider gaps, and to 0.5% in the narrower. In one more it ended in another electronic state, and was 55% higher. A barrier that rests on an extended curve is rough. Searching 47 defects again, with three times the random moves, found a state that was over 0.1 eV lower at 5 of their 154 stable charges (3%), all in oxides.", "definitions": "Q is the mass-weighted distance along the straight line from the higher charge's minimum (x = 0) to the lower's (x = 1). A charge's relaxation energy is its energy at the other's structure above its own minimum. Its phonon energy is from the cell's curvature along Q about that minimum, and its Huang–Rhys factor counts the phonons in its relaxation. A barrier on the curves is the least classical energy at which the two states meet, with the carrier at its band's edge. Tunnelling or a crossing off the line can make a real activation energy far lower, and a repulsive centre's field adds to it. Marcus's is (released − λ)²/4λ, for the mean relaxation energy λ, where the two are within twofold. A capture is inverted if it releases more than the final charge's relaxation energy. Light's energies are vertical ones, between the level and that band's edge. They're given where they lie in the gap and both charges keep the carrier on the defect, and don't show that it glows. A width is at half height, for a Gaussian. It takes one vibration along the line for all those in the cell, and so is narrower than they would give wherever soft and stiff ones both take part. A cross-section is for direct capture by many phonons alone, into one final structure, and is the coefficient over √(3kT/m), with the density-of-states mass. It leaves out capture through excited or hydrogen-like states, other vibrations, Auger capture and light, so a real one can be far larger. The carrier is taken to be in its band, though many oxides trap holes by themselves. A host's atom between the sites, with an empty site beside it, has sometimes just swung aside by about 1 Å, with its bonds whole. A small v is a vacancy.", "notes_with_values_in_HSE06_unless_they_name_another_method": ["Some of these results are doubtful; see the notes after them."], "band_gap_eV": {"HSE06": 3.02, "DD-r²SCAN": 4.08, "HISS": 4.04, "r²SCAN": 1.79}, "level_above_valence_band_eV": {"HSE06": 2.69, "DD-r²SCAN": 3.21, "HISS": 3.14, "r²SCAN": 1.96}, "distance_between_the_minima_u½Å": {"HSE06": 3.49, "DD-r²SCAN": 3.33, "HISS": 3.39, "r²SCAN": 3.42}, "longest_move_of_an_atom_Å": {"HSE06": 0.37, "DD-r²SCAN": 0.33, "HISS": 0.34, "r²SCAN": 0.35}, "part_of_each_relaxation_energy_from_ions_beyond_the_cell_eV": 0.26, "states": [{"charge": -1, "net_spin_μB": 1, "structure_in_HSE06": "One Ag lies on a 5-fold site of Ga, with 5 O at 2.09 to 2.24 Å.", "relaxation_energy_eV": {"HSE06": 1.23, "DD-r²SCAN": 1.27, "HISS": 1.37, "r²SCAN": 1.04}, "phonon_energy_meV": {"HSE06": 31, "DD-r²SCAN": 33, "HISS": 34, "r²SCAN": 29}, "Huang_Rhys_factor": {"HSE06": 35.0, "DD-r²SCAN": 34.0, "HISS": 36.0, "r²SCAN": 31.0}}, {"charge": -2, "net_spin_μB": 0, "structure_in_HSE06": "One Ag lies on a 5-fold site of Ga, with 5 O at 2.22 to 2.60 Å.", "relaxation_energy_eV": {"HSE06": 1.15, "DD-r²SCAN": 1.21, "HISS": 1.3, "r²SCAN": 0.92}, "phonon_energy_meV": {"HSE06": 23, "DD-r²SCAN": 24, "HISS": 25, "r²SCAN": 21}, "Huang_Rhys_factor": {"HSE06": 43.0, "DD-r²SCAN": 43.0, "HISS": 45.0, "r²SCAN": 35.0}}], "electron_capture": {"reaction": "Ag_Ga(-1) + e⁻ → Ag_Ga(-2)", "centre": "repulsive", "energy_released_eV": {"HSE06": 0.33, "DD-r²SCAN": 0.87, "HISS": 0.9, "r²SCAN": -0.17}, "barrier_on_the_curves_eV": {"DD-r²SCAN": 0.03, "HISS": 0.03}, "Marcus's_barrier_eV": {"HSE06": 0.16, "DD-r²SCAN": 0.03, "HISS": 0.04, "r²SCAN": 0.34}, "absorbed_light_that_frees_the_carrier_eV": {"HSE06": 1.56, "DD-r²SCAN": 2.14, "HISS": 2.27, "r²SCAN": 0.87}, "doubts_on_the_cross_section": "With the coupling at Ag_Ga(-1) instead, HSE06 gives 1.5e-17 cm².", "direct_multiphonon_cross_section_at_300_K_cm²": {"HSE06": 4.5e-19, "DD-r²SCAN": 7.6e-17, "HISS": 5.5e-17, "r²SCAN": 1.2e-22}, "its_range_among_the_hybrids_in_decades": 2.2, "in_HSE06": {"coupling_eV_per_u½Å": 0.019, "coupling_taken_at": "Ag_Ga(-2)", "Sommerfeld_factor_at_300_K": 0.041, "coefficient_at_300_K_cm³_per_s": 1.1e-11, "cross_section_cm²": {"150 K": 6.4e-21, "450 K": 2.9e-18}, "its_activation_energy_near_300_K_eV": 0.14}}, "hole_capture": {"reaction": "Ag_Ga(-2) + h⁺ → Ag_Ga(-1)", "centre": "attractive", "energy_released_eV": {"HSE06": 2.69, "DD-r²SCAN": 3.21, "HISS": 3.14, "r²SCAN": 1.96}, "barrier_rests_on_an_extended_curve_in": "HSE06 and r²SCAN", "Marcus's_barrier_eV": {"HSE06": 0.47, "DD-r²SCAN": 0.79, "HISS": 0.61, "r²SCAN": 0.25}, "emitted_light_eV": {"HSE06": 1.46, "DD-r²SCAN": 1.95, "HISS": 1.77, "r²SCAN": 0.92}, "its_width_at_0_K_eV": {"HSE06": 0.46, "DD-r²SCAN": 0.48, "HISS": 0.5, "r²SCAN": 0.42}, "doubts_on_the_cross_section": "With the coupling at Ag_Ga(-2) instead, HSE06 gives 3.3e-21 cm². An attractive centre often captures much faster through its hydrogen-like states.", "direct_multiphonon_cross_section_at_300_K_cm²": {"HSE06": 4.1e-19, "DD-r²SCAN": 7e-23, "HISS": 7.4e-21, "r²SCAN": 9.3e-16}, "its_range_among_the_hybrids_in_decades": 3.8, "in_HSE06": {"coupling_eV_per_u½Å": 0.015, "coupling_taken_at": "Ag_Ga(-1)", "Sommerfeld_factor_at_300_K": 35.0, "coefficient_at_300_K_cm³_per_s": 3.4e-12, "cross_section_cm²": {"150 K": 2.7e-20, "450 K": 4.4e-18}, "its_activation_energy_near_300_K_eV": 0.14}}, "agreement_between_methods": {"the_level_lies": {"in the gap's upper half": "HSE06, DD-r²SCAN and HISS", "outside the gap": "r²SCAN"}, "the_lower_barrier_on_the_curves_is": {"the electron's": "HSE06, DD-r²SCAN and HISS", "the hole's": "r²SCAN"}, "the_electron's_capture_is": {"not inverted": "HSE06, DD-r²SCAN, HISS and r²SCAN"}, "the_hole's_capture_is": {"inverted": "HSE06, DD-r²SCAN, HISS and r²SCAN"}, "range_of_λ_among_the_hybrids_as_percent_of_its_mean": 12}, "atoms_in_HSE06": {"orbital_that_takes_the_carrier": "By Löwdin's projections at x = 0.5 and one k-point, which can make like atoms differ, it has 45% on Ag1 (mostly d), 15% on O2 (mostly p), 13% on O1 (mostly p), 6% on O3 (mostly p), 6% on O4 (mostly p) and 6% on O5 (mostly p), and 1% on the half of the atoms that is furthest from the defect.", "bonds_and_near_distances_that_change_most_Å_from_-1_to_-2": ["O2–Ag1 2.153 → 2.597", "O1–Ag1 2.093 → 2.216", "In1–O6 2.247 → 2.339", "O5–Ag1 2.237 → 2.316", "O3–Ag1 2.217 → 2.293", "Zn1–O4 2.130 → 2.055"], "columns": "atom | place at x = 0, in Å from the defect's middle | move to x = 1, in Å | moments at x = 0 and 1, in μB | Bader charges likewise", "nearest_atoms": ["Ag1 | 0.00 0.00 0.00 | -0.04 -0.03 0.07 | 0.49 0.00 | 0.99 0.60", "O1 | 0.00 0.01 2.09 | 0.00 0.00 0.20 | 0.11 0.00 | -1.24 -1.28", "O2 | 0.07 0.04 -2.15 | 0.01 0.01 -0.37 | 0.16 0.00 | -1.24 -1.34", "O3 | -1.87 1.15 -0.30 | -0.06 0.03 -0.07 | 0.06 0.00 | -1.29 -1.31", "O4 | 0.06 -2.20 -0.31 | 0.00 -0.08 -0.08 | 0.06 0.00 | -1.29 -1.31", "O5 | 1.90 1.10 -0.42 | 0.00 -0.01 -0.07 | 0.06 0.00 | -1.28 -1.30", "Zn1 | 0.01 -1.96 -2.43 | 0.01 0.03 0.01 | 0.00 0.00 | 1.36 1.36", "In1 | -0.01 -0.01 -5.41 | 0.02 0.01 0.17 | 0.00 0.00 | 1.97 1.98", "O6 | -1.67 -0.96 -6.59 | 0.01 0.01 0.02 | 0.00 0.00 | -1.34 -1.34"]}, "curves_in_HSE06": {"columns": "x | Q in u½Å | the cell's energy in eV above its own minimum, of Ag_Ga(-1) | of Ag_Ga(-2). Brackets mark a point that the curve leaves out, as one charge's electrons are changing their state there or before it, and a dash one that wasn't obtained.", "points": ["-1.03 | -3.60 | 2.664 | –", "-0.82 | -2.85 | 1.454 | (3.420)", "-0.58 | -2.03 | 0.646 | (2.493)", "-0.34 | -1.19 | 0.193 | 1.727", "0.00 | 0.00 | 0.000 | 0.889", "0.25 | 0.87 | 0.079 | 0.470", "0.50 | 1.74 | 0.288 | 0.198", "0.75 | 2.62 | 0.592 | 0.048", "1.00 | 3.49 | 0.969 | 0.000", "1.43 | 4.97 | 1.734 | 0.132", "1.90 | 6.63 | (2.740) | 0.638", "2.29 | 7.98 | – | 1.507", "2.58 | 9.01 | – | 2.734"]}, "host_crystal": {"primitive_cell_Å": ["6.6346 0.0248 0.0275", "-1.6479 2.8543 0.0000", "1.6985 0.9806 8.6074"], "supercell_matrix": [[-2, -3, 1], [0, 3, -1], [-1, -3, -1]], "nearest_image_Å": 13.2, "means_over_directions_in_r²SCAN": {"optical_permittivity": 4.05, "static_permittivity": 11.9, "mean_longitudinal_optical_phonon_meV": 70}, "masses_of_one_band_and_valley_in_HSE06": {"electron": {"density_of_states": 0.25, "harmonic_mean": 0.25}, "hole": {"density_of_states": 2.1, "harmonic_mean": 1.7}}}, "notes_on_the_results": {"notes_with_values_in_HSE06_unless_they_name_another_method": ["In r²SCAN the level lies outside the gap, so one of the two charges would give up its carrier to a band."]}, "run_times": ["HSE06 relaxation and search for lower electronic states in our DFT code, 3 runs (168 atoms): 23 to 43 s each on one H100.", "HSE06 in our DFT code: both charges' relaxations, the points of both curves, and the searches for lower electronic states (168 atoms): 201 s on one H100.", "HSE06 relaxation of the perfect supercell, and band edges in the primitive cell, in our DFT code (168 atoms): 20 s on one H200.", "HSE06 electron–phonon couplings with the band edges in our DFT code (168 atoms): 176 s on one H100.", "DD-r²SCAN in our DFT code: both charges' relaxations, the points of both curves, and the searches for lower electronic states (168 atoms): 279 s on one H100.", "DD-r²SCAN relaxation of the perfect supercell, and band edges in the primitive cell, in our DFT code (168 atoms): 27 s on one H200.", "HISS in our DFT code: both charges' relaxations, the points of both curves, and the searches for lower electronic states (168 atoms): 285 s on one H100.", "HISS relaxation of the perfect supercell, and band edges in the primitive cell, in our DFT code (168 atoms): 41 s on one H200.", "r²SCAN in our DFT code: both charges' relaxations, the points of both curves, and the searches for lower electronic states (168 atoms): 1,275 s on 32 vCPUs (AMD EPYC 9755).", "r²SCAN relaxation of the perfect supercell, and band edges in the primitive cell, in our DFT code (168 atoms): 18 s on 32 vCPUs (AMD EPYC)."]}